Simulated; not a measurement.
{"film": "amorphous In–Ga–Zn oxide (In:Ga:Zn = 1:3:2)", "defect": "one H in an oxygen vacancy", "series": "Single H atoms in oxygen vacancies in amorphous In–Ga–Zn oxide (In:Ga:Zn = 1:3:2), from site to site", "method": "Plane-wave PAW DFT in our DFT code, at the one k-point (¼, ¼, ¼) and at the film's own fixed lattice. r²SCAN found the structures, with the middle of a smooth cutoff at 330 eV in the searches and then at 540 eV. HSE06, DD-PBE0 and HISS are single points at those structures, at 510 eV. DD-PBE0 has 1/ε∞ = 0.294 of exact exchange, by the film's calculated ε∞, and HISS is a double range-separated hybrid. An even number of electrons was relaxed without spin, and then tested for a lower magnetic state in r²SCAN, but in the hybrids only at saddles with a narrow gap. \"HSE06, relaxed\" is no single point, but has each structure converged again in HSE06. At each charge DFT relaxed starting structures about the site, and for a full shell that stayed there a learned potential proposed more. The lowest form at the site was taken, which needn't be the lowest in the cell. Where hops were searched, it then settled, step by step, into any lower minimum that it reaches with its electrons kept, either over less than 0.2 eV or, if that minimum is no hop away, by a way no higher than its lowest hop. Values are for the settled form unless they say otherwise. Only forms with the H on metal were searched, and a hydroxyl beside trapped electrons may lie lower. Further electrons count as the defect's if a metal within 4.2 Å of the H has a good share of them, so their trap may be a new bond beside it. Some starts at −1 moved metals or an O by 1 to 3 Å to make room for one, and how fast such a form arises is unknown. The learned potential followed up only the first round of those starts, and only where that gave a new or lower form. A formation energy has the Fermi level at the conduction edge, counts O from ½O₂ and H from ½H₂ at rest, and has Kumagai and Oba's correction for a charge's images. A level (q/q′) is the Fermi level at which those charges tie. Levels are counted from the same method's conduction edge in the perfect cell, with its atoms at rest, so a negative one is in the gap and a positive one in the band. That edge is at Γ, from a 2×2×2 mesh. Electrons that spread over more than a quarter of the atoms are the band's, and give no value. Atoms' shares and charges, lengths and harmonic wavenumbers are r²SCAN's. A free energy adds the ideal gas and three modes for each atom that comes or goes, and no other change in the film's vibrations or edges. To see whether the glass itself had relaxed, each full shell's form was undone, with any missing O put back in the best of up to 25 holes. A form one hop away wasn't, and may include such a gain. It's the end of one of the lowest few hops, and others may end lower. In, Ga and Zn count as bonded to O within 2.65, 2.35 and 2.5 Å, and to H within 2.45, 2.2 and 2.25. A bond to O is broken or made if it passes that by 0.15 Å on both sides. Coordinates are in Å from the O, the vacant site, the H or the middle of two H.", "film's_making": "The film is modelled by 8 cubic, periodic and stoichiometric cells of 168 atoms, with no surface and no hydrogen of their own. A learned potential cooled each from a melt, at 10 K/ps from 1,900 to 700 K, at no pressure. r²SCAN relaxed the cells to zero pressure, though a cube keeps a shear stress of about 1 GPa, and aged them: it put a vacancy (neutral, and +2) or a proton at each O, or a hydride beside each metal atom, relaxed, undid that and relaxed again, and kept any form that was over 0.04 eV lower with no O–O or metal–metal bond. A wider search can still find lower ones. A sputtered or ALD film isn't made so, and its structure may differ.", "known_errors": "At 34 sites r²SCAN's search was repeated with twice the effort and another seed. Of their 60 forms, 49 kept their energy within 0.05 eV. Seven came out lower, by up to 0.4 eV (about 30% of r²SCAN's gap), and four higher, by up to 0.75. Forms in five compositions were relaxed again in cells eight times as large, in r²SCAN at the lower cutoff and with no new search. Some bare vacancies then gave their electrons to the band, and fell by 0.4 to 1.5 eV (30% of r²SCAN's gap or more), so the small cell can hold forms that a film wouldn't. They were all three neutral ones whose filled level lay within 0.3 eV of the conduction edge, three of 13 from there to 0.7, and seven of nine at +1 within 0.6, but none of 13 deeper forms. With electrons kept at the defect, 39 levels moved by 0.05 eV (root mean square; 4% of that gap), and 81 formation energies by 0.06, but 20 others, in which more than five atoms move over 0.5 Å, by 0.18 (15%). At the same structures, 16 r²SCAN levels differed in VASP by 0.04 eV, and 40 formation energies by 0.07 (root mean squares; 3 and 5% of the gap). From each method's conduction edge, 29 levels lay on average 0.57 eV higher in r²SCAN than in the RPA with G₀W₀'s edge, and 0.40 higher in HSE06 (19 and 14% of G₀W₀'s gap). DD-PBE0's and HISS's differed from the RPA's by 2 and 5% of it (root mean squares), though their gaps are 17% wider. Those tests were made before starts that rearrange the film were added at −1. With about twice the starts, that form's energy then stayed within 0.05 eV at 11 of 16 sites, fell at two, by up to 0.7 eV (about half of r²SCAN's gap), and rose at three, by up to 0.5. In cells eight times as large, 20 forms with two electrons trapped beside one H were relaxed again too. Five of the nine whose filled level lay over r²SCAN's conduction edge or within 0.3 eV of it gave them to the band, but none of 11 deeper ones. With their electrons kept, their levels moved by 0.05 eV (root mean square; 3% of r²SCAN's gap). ", "lab_check": "We found no measured thermodynamic level or formation energy of this defect in an amorphous film, so those and their trends with composition are unchecked. In crystalline ZnO, r²SCAN makes H on an O site a shallow donor, as is observed. Five of hydrogen's harmonic wavenumbers in crystalline ZnO and In₂O₃ were 5.3% from measured ones in r²SCAN (root mean square, with the stretches' anharmonicity taken out), which just misses our bar of 5%. This defect's two were 8% low and 5% high. HSE06's gap of amorphous InGaZnO₄ is 21% under measured ones, and DD-PBE0's and HISS's are 8 to 9% over.", "cell": {"atoms": "In12 Ga36 Zn24 O96", "side_Å": 12.84, "film's_density_g/cm³": 5.48}, "site": "cell 8, site 146 (In2GaZn), an O that was chosen at random, apart from its cell's others", "that_O_in_the_perfect_film": {"its_metals_(and_how_many_O_each_has)": "Ga at 1.94 Å (4 O), Zn at 1.99 Å (4 O), In at 2.22 Å (6 O), In at 2.24 Å (5 O)", "Bader_charge_e": -1.29, "electron's_potential_energy_over_the_mean_at_O_eV": -0.18, "atoms_within_3.5_Å_xyz": "O 0.00 0.00 0.00; Ga 0.17 1.92 -0.25; Zn 0.09 -1.30 -1.50; In -2.14 0.09 0.56; In 1.68 -0.31 1.45; O 0.26 1.69 -2.11; O -1.62 2.22 0.40; O 2.71 0.78 -0.05; O -1.44 -0.62 2.38; O 1.67 -2.33 0.78; O 1.38 1.42 2.48; O -0.89 -0.61 -3.02; O -2.75 -1.60 -0.70; Zn 2.86 0.00 -1.69; Ga -1.43 1.17 -2.79; O -2.83 0.85 -1.62"}, "cell's_gap_eV": {"r²SCAN": 1.59, "HSE06": 2.72, "DD-PBE0": 3.86, "HISS": 3.68, "HSE06, relaxed": 2.79}, "calculated_static_permittivity_in_the_correction": 11.3, "charges": [{"charge": "+1", "starting_structures": "28", "hydrogen_is": "H on metal", "hydrogen": [{"nearest_O_Å": 2.761, "its_metals": "Zn at 1.68 Å (3 O), In at 2.05 Å (5 O)", "Bader_charge_e": -0.46}], "from_the_chosen_site_Å": 0.48, "film's_change": {"furthest_move": "Ga by 1.13 Å", "move_over_0.5_Å": "1 Ga and 1 O", "bonds_made": "2 Ga–O and 1 Zn–O"}, "atoms_within_3.5_Å_xyz": "H 0.00 0.00 0.00; Zn 0.25 -0.99 -1.33; In -1.86 0.59 0.63; In 1.87 0.09 1.71; O -1.19 -0.10 2.49; O 1.77 -1.94 1.02; O 0.46 2.10 -1.86; O -2.59 -1.16 -0.54; O -0.68 -0.24 -2.84; O 2.88 1.07 0.20; O -1.36 2.79 0.45; O 0.19 -2.93 -1.18; Ga -1.21 1.51 -2.62; O -2.62 1.29 -1.45; Ga 0.47 -3.22 0.64; Zn 2.99 0.34 -1.45; O 2.01 -0.97 -2.54; Ga 0.13 3.37 -0.54; O 1.37 1.86 2.58", "H's_wavenumbers_cm⁻¹": [1340, 844, 670], "formation_energy_eV": {"r²SCAN": 3.47, "HSE06": 3.57, "DD-PBE0": 4.1, "HISS": 4.28, "HSE06, relaxed": 3.59}, "of_which_the_images'_correction_in_r²SCAN_eV": 0.14, "to_add_for_a_free_energy_eV": {"for its H, against 0.05 bar of H₂": {"100 °C": 0.29}, "note": "Those two gases can't be in equilibrium together. In H₂, water sets a far lower potential for O, which wasn't calculated."}}, {"charge": "0", "starting_structures": "10, of which 8 gave electrons to the conduction band", "hydrogen_is": "H on metal", "hydrogen": [{"nearest_O_Å": 2.588, "its_metals": "Ga at 1.65 Å (3 O), In at 2.11 Å (4 O)", "Bader_charge_e": -0.48}], "trapped_electrons": {"of_the_highest_filled_level": "In with 4 O has 23% (and gains 0.43 e), In with 4 O has 11% (and gains 0.24 e)", "closest_of_those_metals": "In–In at 3.15 Å, against 3.63 in the perfect film"}, "from_the_chosen_site_Å": 0.46, "film's_change": {"furthest_move": "O by 1.62 Å", "move_over_0.5_Å": "7 O, 1 Ga, 1 In and 1 Zn", "bonds_broken": "4 In–O, 2 Ga–O and 2 Zn–O", "bonds_made": "1 In–O, 3 Ga–O and 1 Zn–O"}, "trapped_electrons'_Kohn–Sham_level_eV": {"r²SCAN": -0.17, "HSE06": -0.67, "DD-PBE0": -1.64, "HISS": -1.14, "HSE06, relaxed": -0.74}, "formation_energy_eV": {"r²SCAN": 4.87, "HSE06": 4.74, "DD-PBE0": 4.83, "HISS": 5.14, "HSE06, relaxed": 4.73}}, {"charge": "−1", "starting_structures": "117, of which 54 gave electrons to the conduction band, 7 trapped their charge elsewhere in the film and 4 went to another place or bonding", "hydrogen_is": "H on metal", "hydrogen": [{"nearest_O_Å": 2.814, "its_metals": "Zn at 1.65 Å (3 O), In at 1.96 Å (5 O)", "Bader_charge_e": -0.46}], "trapped_electrons": {"of_the_highest_filled_level": "In with 3 O has 21% (and gains 0.79 e), Zn with 3 O has 15% (and gains 0.28 e), Zn with 3 O has 7% (and gains 0.15 e)", "closest_of_those_metals": "In–Zn at 2.65 Å, against 3.37 in the perfect film"}, "from_the_chosen_site_Å": 0.55, "film's_change": {"furthest_move": "O by 1.81 Å", "move_over_0.5_Å": "4 O, 2 Ga, 1 In and 1 Zn", "bonds_broken": "1 In–O and 2 Zn–O", "bonds_made": "1 In–O, 3 Ga–O and 2 Zn–O"}, "atoms_within_3.5_Å_xyz": "H 0.00 0.00 0.00; Zn 0.27 -0.99 -1.28; In -1.74 0.58 0.68; O -1.17 -0.15 2.55; In 2.42 0.18 1.50; O -2.60 -1.16 -0.45; O -0.78 -0.35 -2.81; O 1.82 -2.00 1.20; O -1.12 2.71 0.47; O 0.04 2.30 -2.14; O 0.25 -2.95 -1.13; O 1.98 -0.81 -2.35; Ga 0.55 3.12 -0.45; Zn 3.00 0.67 -1.04; O -2.69 1.27 -1.37; Ga -1.42 1.39 -2.69; Ga 0.55 -3.26 0.71; O 2.25 2.44 -0.94; O 1.55 1.79 2.54", "H's_wavenumbers_cm⁻¹": [1518, 910, 592], "trapped_electrons'_Kohn–Sham_level_eV": {"r²SCAN": -0.71, "HSE06": -1.42, "DD-PBE0": -2.42, "HISS": -1.98, "HSE06, relaxed": -1.47}, "formation_energy_eV": {"r²SCAN": 4.36, "HSE06": 3.99, "DD-PBE0": 3.59, "HISS": 4.04, "HSE06, relaxed": 3.91}, "of_which_the_images'_correction_in_r²SCAN_eV": 0.05, "to_add_for_a_free_energy_eV": {"note": "Those two gases can't be in equilibrium together. In H₂, water sets a far lower potential for O, which wasn't calculated."}}], "level_(+1/−1)_from_the_conduction_edge_eV": {"r²SCAN": 0.44, "HSE06": 0.21, "DD-PBE0": -0.25, "HISS": -0.12, "HSE06, relaxed": 0.16}, "stable_charge_at_the_conduction_edge,_before_any_hop": {"r²SCAN": "+1", "HSE06": "+1", "DD-PBE0": "−1", "HISS": "−1", "HSE06, relaxed": "+1"}, "those_methods_agree_on_it": false, "formation_energy_of_this_site's_vacancy_with_no_H,_before_any_settling_elsewhere,_by_charge_eV": {"+2": {"r²SCAN": 4.46, "HSE06": 4.75, "DD-PBE0": 5.79, "HISS": 5.95, "HSE06, relaxed": 4.78}, "0": {"r²SCAN": 3.99, "HSE06": 3.76, "DD-PBE0": 3.85, "HISS": 4.22, "HSE06, relaxed": 3.74}}, "energy_of_filling_it_from_H₂,_for_each_H,_with_electrons_at_the_conduction_edge_eV": {"from charge 0 to +1": {"r²SCAN": -0.52, "HSE06": -0.19, "DD-PBE0": 0.25, "HISS": 0.06, "HSE06, relaxed": -0.15}, "from charge +2 to +1": {"r²SCAN": -1.0, "HSE06": -1.18, "DD-PBE0": -1.7, "HISS": -1.67, "HSE06, relaxed": -1.19}}, "notes": ["At charge 0, in r²SCAN, the highest filled level lies over the conduction edge or within 0.6 eV of it, so in a larger cell the band may take its electrons.", "At charge 0, the program warns of unconfirmed_state in r²SCAN, HSE06, DD-PBE0, HISS and relaxed HSE06."], "note_on_the_runs": "A run of rough relaxations has up to four, with the time of all and the steps of the longest.", "run_times": ["rough r²SCAN relaxations of a search, in our DFT code, 20 runs (168 atoms): 57 to 598 s each on 8 vCPUs (AMD EPYC, Intel Xeon).", "relaxations with a learned potential, and not DFT, 2 runs (168 atoms): 6 to 8 s each on one shared H100.", "rough r²SCAN relaxations of a search, in our DFT code, 51 runs (168 atoms): 109 to 1,744 s each on 4 vCPUs (AMD EPYC, AMD EPYC 9755, Intel Xeon).", "r²SCAN relaxation and single point, in our DFT code, 5 runs (168 atoms): 210 to 1,144 s each on 8 vCPUs (AMD EPYC, AMD EPYC 9755, Intel Xeon).", "single points in HSE06, DD-PBE0, HISS, with the search for lower states, in our DFT code, 3 runs (168 atoms): 46 to 200 s each on one H100.", "HSE06 relaxation and single point, in our DFT code, 3 runs (168 atoms): 28 to 74 s each on one H100.", "single points in HSE06, DD-PBE0, HISS, with the search for lower states, in our DFT code, 2 runs (168 atoms): 42 to 46 s each on one H200.", "HSE06 relaxation and single point, in our DFT code, 2 runs (168 atoms): 27 to 28 s each on one H200.", "r²SCAN force constants by finite differences, in our DFT code, 3 runs (168 atoms): 237 to 366 s each on 8 vCPUs (AMD EPYC, AMD EPYC 9755).", "the molecule O₂ in each method, in our DFT code (2 atoms): 68 s on one H200.", "the molecule H₂ in each method, in our DFT code (2 atoms): 68 s on one H200.", "single points in r²SCAN, HSE06, DD-PBE0, HISS, with the search for lower states, in our DFT code (168 atoms): 141 s on one H200.", "single points in HSE06, with the search for lower states, in our DFT code (168 atoms): 35 s on one H200."]}